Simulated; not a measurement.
{"what": "Modifying a surface, as before an etch: added H, on bare Pd(111)", "coverage": "12 H atoms in the cell, which is 15.3 per nm², or 1 for each (1×1) cell of the unreconstructed face", "series": "The coverage changes, through 1, 3, 4, 6, 9, 12 and 18 in the cell.", "method": "Plane-wave PAW DFT in our DFT code, with a smooth cutoff centred on 570 eV, a shifted 4×4 mesh, a dipole correction, and Gaussian smearing of 0.2 eV, extrapolated to zero. Slabs and gases were relaxed in r²SCAN+rVV10. RPBE and rev-vdW-DF2 are single points on the r²SCAN+rVV10 structures and lattice, and of those only rev-vdW-DF2 has dispersion. The cell keeps the untreated lattice, so a modified layer can be strained. Energies have no zero-point, thermal or spin–orbit terms, and none is a barrier. Each slab's energy had a search for lower electronic states, spin-polarised ones included. Each gas is the lowest of a few shapes, in each functional's own lowest spin, which needn't be the measured ground state.", "starting_surface": "Pd₆₀, over 78.6 Å². The slab was cut from the bulk crystal, with 5 atomic layers. The lowest 2 are held at the bulk's places.", "search": "Basin hopping with short anneals, on the learned potentials PET-MAD-XS and PET-MAD-S (1.6), which have no spin, tried 25,473 structures, with the added atoms on the surface, in its bonds and beneath it. The lowest structures on like materials and with other added elements were also tried here, first on a learned potential. The surface's own atoms could move, but none was added or lost. A structure didn't count if a molecule had come off (but for a hydride that hydrogen bonds hold), if two like added atoms had bonded, if one lay among the held atoms, or if it stood over 6 Å above the starting top. DFT calculated 16 of them and relaxed 2, with PET-MAD-S choosing the optimiser's steps. The lowest in this cell needn't be the real surface's form, nor one that it can reach.", "known_errors": "This kind's check against measurements passed for structures, and missed for energies and levels. In r²SCAN+rVV10, 25 bond lengths of adatoms on metals, Si and Ge were off by a mean 1.3% (0.03 Å), and the commonest site was right in all 30 layers, though for I on Ni(100) the lowest structure was a rebuilt one, and not the measured overlayer. It overbound H, O, Cl and I on metals by a mean 12% of the bond to the free atom (0.41 eV in 14 cases, against a mark of 8%), and by 28% in the four with a halogen. On those 14, rev-vdW-DF2 erred by 12% and RPBE by 5%. They take the lowest calculated coverage, which can be below the measured one. In r²SCAN+rVV10, eight changes of a work function, ionisation energy or electron affinity were off by a mean 38% (0.51 eV, against a mark of 25%), and 11 of 12 measured signs were right. The largest error was 87% (2.6 eV), for O on diamond, where the search found a rebuilt layer that the real surface needn't have. Against nine measured enthalpies of reactions among main-group gases, the bare electronic energies were off by a mean 2% (0.16 eV) in r²SCAN+rVV10, 8% in RPBE, 5% in rev-vdW-DF2 and 2% in HSE06. Against four of tungsten's fluorides, which also lack spin–orbit coupling, r²SCAN+rVV10 overbound by a mean 7% (0.9 eV). Removal energies haven't been checked against measurements, and aren't etch rates. They can jump by several eV between coverages, with how well the hole heals. Of about 1,600 whose remaining atoms another calculation also reached, a fifth were over 10% lower with the rest in its lowest known form. RPBE's removal energies can be far below the others'. In one test each on Si, TiN and HfO₂, relaxing the slabs in RPBE at its own volume raised them by 1, 5 and 19% (up to 0.65 eV), which closed under a fifth of that difference. A second search, twice as hard and from another seed, ended over 0.05 eV a cell above or below the first in 3 of 78 plain overlayers, and in 33 of 76 rebuilt layers. Those 33 differed by a median 3% of the mean reaction energy (0.04 eV), and four by over 10%. On the same structures and one k-point, VASP differed from our DFT code by a mean 0.7% in both 173 reaction energies (0.01 eV) and 100 removal energies (0.03 eV).", "doubts": ["Some of these results are doubtful; see the notes after them."], "lowest_structure_in_r²SCAN+rVV10": "The added atoms lie on the surface, and break none of its back bonds.", "reaction_energies_eV (negative is downhill)": [{"reaction": "1/2 H₂(g) → H(surface)", "mean_from_the_starting_surface": {"r²SCAN+rVV10": -0.57, "RPBE": -0.3, "rev-vdW-DF2": -0.48}, "methods_on_its_sign": "they agree", "mean_from_9_to_12_in_the_cell": {"r²SCAN+rVV10": -0.5, "RPBE": -0.23, "rev-vdW-DF2": -0.41}}, {"reaction": "H(g) → H(surface)", "mean_from_the_starting_surface": {"r²SCAN+rVV10": -2.9, "RPBE": -2.59, "rev-vdW-DF2": -2.91}, "methods_on_its_sign": "they agree"}], "taking_off_an_atom": {"about": "The energy to take one atom of the surface into the gas, alone or with ligands from within 5 Å. PET-MAD-S ranked up to 12 unlike atoms that have enough within that reach, mostly with only their own and the nearest others, and DFT relaxed what the easiest of those left behind. That had no further search, so each value is an upper bound on its reaction's energy in this cell. A lone atom was taken from a modified site. Bonds and moves are net changes, since a like atom can drop into the hole. Only these products were tried.", "from_this_surface": [{"leaves_as": "Pd(g)", "its_unpaired_electrons_in_r²SCAN+rVV10": 0, "energy_eV": {"r²SCAN+rVV10": 5.72, "RPBE": 4.02, "rev-vdW-DF2": 5.16}, "methods_on_the_sign": "they agree", "bonds_cut": {"Pd–Pd": 9, "Pd–H": 3}, "atoms_tried": 1, "largest_move_of_the_rest_Å": 0.14, "doubts": ["Some of these results are doubtful; see the notes after them."], "notes_on_the_results": {"doubts": ["It's magnetic in r²SCAN+rVV10 (17.2 μB over all atoms) but hardly or not at all in RPBE, so that may be r²SCAN's known excess of magnetism.", "In r²SCAN+rVV10 the program warned of: unconfirmed state.", "In RPBE the program warned of: unconfirmed state.", "In rev-vdW-DF2 the program warned of: unconfirmed state."]}}], "from_the_starting_surface": [{"leaves_as": "Pd(g)", "its_unpaired_electrons_in_r²SCAN+rVV10": 0, "energy_eV": {"r²SCAN+rVV10": 5.48, "RPBE": 3.9, "rev-vdW-DF2": 4.99}, "methods_on_the_sign": "they agree", "bonds_cut": {"Pd–Pd": 9}, "atoms_tried": 1, "largest_move_of_the_rest_Å": 0.06, "doubts": ["Some of these results are doubtful; see the notes after them."], "notes_on_the_results": {"doubts": ["It's magnetic in r²SCAN+rVV10 (23.8 μB over all atoms) but hardly or not at all in RPBE, so that may be r²SCAN's known excess of magnetism.", "In r²SCAN+rVV10 the program warned of: unconfirmed state.", "In RPBE the program warned of: unconfirmed state.", "In rev-vdW-DF2 the program warned of: unconfirmed state."]}}]}, "the_modified_layer": {"about": "All in r²SCAN+rVV10, as means over each group. For the surface's own atoms, two numbers are the values before and after the modification. Bonds are judged by distance. A back bond joins two of the starting surface's atoms, other than H and terminal groups, and counts as broken once it's 25% longer or another atom has gone into it. ICOHP (more negative for a stronger covalent bond, and not a bond energy) and the bond order ICOBI come from our DFT code's own, still provisional projection, and compare only between bonds of the same elements. Bader's charges are left out where their basins are in doubt. Löwdin's depend on the projection, and show only trends.", "added_atoms": [{"atoms": "12 H, bonded to 3 Pd, in an fcc hollow", "height_over_those_Å": 0.83, "Bader_charge_e": -0.09, "Löwdin_charge_e": -0.14, "H–Pd": {"length_Å": 1.792, "ICOHP_eV": -1.65, "ICOBI": 0.24}}], "lowest_and_highest_added_atom_over_the_starting_top_Å": [0.89, 0.89], "mean_distance_to_the_nearest_like_added_atom_Å": {"H": 2.75}, "the_surface's_atoms": [{"atoms": "12 Pd, bonded to 3 H of the added atoms", "rise_Å": 0.06, "Bader_charge_e": [-0.04, 0.1], "change_of_Löwdin_charge_e": 0.19, "size_of_the_Hirshfeld_moment_μB": [0.35, 0.02], "back_bonds_an_atom": {"before": 9.0, "kept": 9.0}, "kept_back_bonds": {"to": "Pd", "length_Å": [2.754, 2.765], "ICOHP_eV": [-0.91, -0.72], "ICOBI": [0.171, 0.127]}}], "broken_back_bonds_in_the_cell": 0, "the_cell's_net_and_summed_absolute_moments_μB": {"before": [24.22, 24.2], "after": [17.57, 17.6], "note": "9.6 of that last sum lies on the held atoms at the slab's back, and not in the modified layer."}}, "levels_eV": {"work_function_before_and_after": {"r²SCAN+rVV10": [5.26, 5.45], "RPBE": [5.03, 5.17], "rev-vdW-DF2": [5.5, 5.54]}, "its_change": {"r²SCAN+rVV10": 0.19, "RPBE": 0.14, "rev-vdW-DF2": 0.04}}, "other_structures": {"others_that_r²SCAN+rVV10_relaxed_to_within_0.01_to_0.2_eV_a_cell": 0, "some_with_other_sites_or_bonds (which needn't be the next lowest)": [{"r²SCAN+rVV10_energy_above_this_one_eV_a_cell": 0.25, "added_atoms": "12 H bonded to 3 Pd. Broken bonds of the surface's own: 12. New ones: 12."}]}, "structure": {"about": "Relaxed in r²SCAN+rVV10, in Cartesian Å, and without its 36 deepest atoms.", "cell": [[9.529, 0.0, 0.0], [-4.765, 8.253, 0.0], [0.0, 0.0, 28.0]], "added": ["H 0.00 5.50 11.87", "H 4.77 2.75 11.87", "H 4.77 8.25 11.87", "H 2.38 4.12 11.87", "H -2.38 6.88 11.87", "H 0.00 2.75 11.87", "H 7.15 4.12 11.87", "H 4.77 5.50 11.87", "H 0.00 8.25 11.87", "H 2.38 1.37 11.87", "H 7.15 1.37 11.87", "H 2.38 6.87 11.87"], "others": ["Pd 3.97 4.13 11.04", "Pd 6.35 5.50 11.04", "Pd -3.18 8.25 11.04", "Pd -0.79 4.13 11.04", "Pd -0.79 6.88 11.04", "Pd 1.59 2.75 11.04", "Pd 1.59 5.50 11.04", "Pd 3.97 1.38 11.04", "Pd 3.97 6.88 11.04", "Pd 6.35 2.75 11.04", "Pd 8.74 1.38 11.04", "Pd 1.59 8.25 11.04", "Pd 3.18 5.50 8.74", "Pd 5.56 4.13 8.74", "Pd -3.97 6.88 8.74", "Pd 0.79 1.38 8.74", "Pd -1.59 2.75 8.74", "Pd -1.59 5.50 8.74", "Pd 3.18 0.00 8.74", "Pd 0.79 4.13 8.74", "Pd 0.79 6.88 8.74", "Pd 5.56 1.38 8.74", "Pd 3.18 2.75 8.74", "Pd 7.94 0.00 8.74"]}, "notes_on_the_results": {"doubts": ["It's magnetic in r²SCAN+rVV10 (17.6 μB over all atoms) but hardly or not at all in RPBE, so that may be r²SCAN's known excess of magnetism.", "In r²SCAN+rVV10 the program warned of: unconfirmed state.", "In RPBE the program warned of: unconfirmed state.", "In rev-vdW-DF2 the program warned of: unconfirmed state.", "Of the starting surface: It's magnetic in r²SCAN+rVV10 (24.2 μB over all atoms) but hardly or not at all in RPBE, so that may be r²SCAN's known excess of magnetism."]}, "run_times": ["r²SCAN+rVV10 relaxation of the starting surface in our DFT code, with other functionals' single points (60 atoms): 1,795 s on 16 vCPUs (AMD EPYC).", "r²SCAN+rVV10 relaxations of a gas in our DFT code, with other functionals' single points, 3 runs (1 to 2 atoms): 29 to 261 s each on 8 vCPUs (AMD EPYC).", "relaxations with the treatment undone, on the learned potential PET-MAD-S (1.6): 20 s on 32 vCPUs (AMD EPYC).", "r²SCAN+rVV10 relaxations of the surfaces that products leave behind, in our DFT code, with other functionals' single points, 2 runs (59 to 71 atoms): 815 to 1,076 s each on 32 vCPUs (AMD EPYC).", "basin hopping on the learned potentials PET-MAD-XS and PET-MAD-S (1.6), 2 runs (72 atoms): 1,569 to 1,902 s each on 16 vCPUs (AMD EPYC).", "r²SCAN+rVV10 relaxations of a coverage's candidates in our DFT code, with other functionals' single points (72 atoms): 2,970 s on 32 vCPUs (AMD EPYC).", "relaxations with a learned potential, and not DFT, 2 runs (72 atoms): 1 to 2 s each on one shared H100."]}